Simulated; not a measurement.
{"material": "amorphous Al₅₂Ta₁₈Ti₁₇Si₁₃ oxide", "nominal_atomic_percent": {"Al": 18.37, "O": 64.66, "Si": 4.59, "Ta": 6.36, "Ti": 6.01}, "how_its_cells_were_made": "The learned potential PET-MAD-S 1.6 cooled 6 melts of about 100 atoms (starting temperature 3000 to 3300 K) at 66 to 73 K/ps, with its pressure corrected to DFT's, to 45% of their starting temperature, and then to 300 K in a few ps. VASP, in r²SCAN+rVV10 without spin, then relaxed each glass's atoms and volume at 0 K. Springs kept the hot anions from pairing. So fast a quench leaves more disorder than a real glass has, and the composition may really crystallise or unmix.", "cell": "Number 5 of 6. One cell's values scatter about the glass's.", "atoms_in_the_cell": {"Al": 19, "O": 66, "Si": 4, "Ta": 7, "Ti": 6}, "structure": {"method": "A learned potential's quench, last relaxed in r²SCAN+rVV10 by our DFT code.", "cubic_cell_side_angstrom": 10.771, "positions_angstrom": {"Al": [[10.04, 3.27, 5.21], [4.51, 8.19, 5.0], [8.55, 5.52, 7.29], [10.68, 2.53, 2.24], [0.72, 6.56, 8.23], [2.91, 5.44, 5.96], [7.76, 5.97, 0.41], [2.42, 9.38, 7.28], [8.74, 8.87, 10.03], [5.5, 6.66, 7.15], [6.87, 8.07, 2.51], [7.16, 9.38, 5.11], [9.13, 5.03, 2.95], [6.66, 1.66, 9.5], [7.09, 4.44, 5.25], [3.8, 0.7, 8.3], [0.43, 9.82, 10.56], [7.82, 1.45, 6.27], [0.18, 5.01, 0.44]], "O": [[5.62, 0.33, 8.63], [7.12, 10.61, 6.44], [3.38, 8.07, 3.6], [5.95, 0.99, 0.38], [9.91, 6.25, 3.91], [7.74, 2.02, 7.96], [10.39, 9.99, 3.37], [3.5, 4.09, 10.73], [0.5, 5.33, 9.48], [4.16, 6.7, 5.94], [4.11, 5.82, 2.3], [8.58, 8.3, 2.83], [10.33, 9.04, 9.22], [4.61, 5.36, 8.04], [5.51, 3.01, 9.6], [8.42, 4.58, 8.74], [2.67, 10.54, 2.92], [1.23, 1.98, 3.18], [6.85, 9.62, 1.65], [3.61, 7.09, 10.12], [5.34, 4.45, 4.53], [3.07, 1.94, 1.41], [6.26, 5.45, 10.44], [9.44, 1.69, 5.62], [3.42, 3.79, 6.13], [7.7, 10.62, 3.92], [4.34, 1.39, 6.74], [1.64, 5.49, 7.2], [7.16, 9.8, 9.97], [1.25, 5.9, 1.5], [9.34, 1.43, 2.04], [4.67, 9.34, 0.23], [6.94, 5.8, 6.52], [1.33, 0.24, 5.13], [5.58, 3.47, 1.77], [3.51, 1.32, 9.92], [2.07, 2.93, 8.81], [8.24, 8.85, 8.06], [0.74, 3.04, 6.22], [3.2, 9.27, 5.7], [9.86, 6.7, 7.47], [8.47, 7.27, 10.42], [1.05, 8.01, 3.12], [9.6, 9.73, 0.67], [2.07, 0.33, 7.63], [6.04, 8.37, 3.99], [1.27, 8.16, 7.79], [10.07, 3.65, 3.48], [1.98, 9.03, 10.72], [3.86, 1.88, 3.9], [5.82, 7.73, 8.55], [7.54, 4.75, 3.57], [8.74, 8.53, 5.54], [10.25, 2.77, 8.55], [3.64, 9.41, 8.61], [0.56, 3.3, 0.76], [8.87, 4.38, 5.94], [8.13, 2.36, 10.29], [6.66, 2.67, 5.6], [6.78, 6.45, 1.89], [2.12, 5.55, 4.38], [0.45, 8.57, 5.54], [0.83, 0.75, 10.57], [5.83, 8.58, 6.3], [9.24, 5.14, 1.16], [10.23, 10.6, 7.12]], "Si": [[2.67, 1.39, 2.89], [3.43, 8.72, 10.13], [6.05, 10.16, 0.37], [8.7, 3.0, 8.94]], "Ta": [[8.87, 10.48, 2.44], [4.63, 2.64, 5.43], [10.05, 8.07, 4.03], [2.42, 6.49, 2.84], [10.03, 8.77, 7.18], [4.54, 5.42, 9.87], [6.44, 9.44, 8.0]], "Ti": [[1.96, 9.42, 4.15], [5.71, 4.93, 2.74], [1.9, 2.11, 10.56], [0.65, 1.06, 6.46], [0.89, 3.82, 7.99], [4.67, 2.59, 0.36]]}}, "density": {"method": "The volume that VASP's r²SCAN+rVV10 gave after the learned potential's quench.", "known_error": "It was 4% from the measured density (root mean square) in 45 oxide glasses and dense films.", "g_per_cm3": 4.3}, "thermal_conductivity": {"method": "Calculated by the harmonic theory of Allen and Feldman, in r²SCAN+rVV10 without spin, by our plane-wave PAW DFT code. That relaxed the cell's atoms again at its volume, to 0.003 eV/Å, and found its force constants by perturbation theory, at 500 eV and Γ. They were interpolated to 4×4×4 wavevectors, with the long-ranged forces of the Born charges. A mode's diffusivity sums its couplings to the others by the heat flux, and we gave that sum's delta function a Gaussian's standard deviation of 1.3 meV, which is four spacings of the lower half of the modes. The modes have Bose–Einstein statistics, and the structure is frozen at every temperature. Anharmonicity, the long free paths of sound waves, any electrons' heat and a film's interfaces are left out.", "known_error": "It usually reads low, and it failed its check on films. For about 55 bulk oxide glasses at room temperature, it gave a median 0.8 of the measured value, and 0.65 to 1.1 for eight in ten. About a quarter of those were measured as diffusivities, which we multiplied by our own heat capacities. For 19 oxide and nitride films the median was 0.8 too, but that range was 0.5 to 1.6, and it predicted the changes between one laboratory's films no better than assuming none. In–Zn and In–Ga–Zn oxides read 0.45 to 0.75, and no oxide of Hf or Zr could be checked. Other temperatures are nearly unchecked, and the cold values can be much lower still, as Si₃N₄'s was at 100 K.", "cautions": ["Some of these results are doubtful; see the notes after them."], "at_300_k_w_per_m_k": 0.945, "along_x_y_and_z_at_300_k_w_per_m_k": [0.986, 0.921, 0.927], "by_temperature_w_per_m_k": {"100 K": 0.416, "150 K": 0.614, "200 K": 0.76, "250 K": 0.866, "300 K": 0.945, "400 K": 1.05, "500 K": 1.11, "600 K": 1.14}, "notes_on_the_results": {"cautions": ["In this cell, some interpolated modes away from Γ are imaginary, and are left out."]}}, "dielectric_response": {"method": "Perturbation theory in r²SCAN+rVV10 by our DFT code, on a shifted 2×2×2 mesh, with the ions' part from the harmonic modes at Γ. One soft mode can dominate that part in a cell.", "known_error": "These weren't themselves checked against measurements. In 356 oxide cells both constants were a median 2% above those of a method in VASP, whose static constant erred by about 25% against measured oxides. That one was 1.6 to 1.8 times too high for five of nine films with much La or Zr, and only 0.4 to 0.6 of the four highest measured constants, those of Nb₂O₅, SrTa₂O₆, LaLuO₃ and a bismuth borate.", "electronic_dielectric_constant": 3.35, "static_dielectric_constant": 9.67, "mean_born_charges_e": {"Al": 2.97, "O": -2.01, "Si": 3.63, "Ta": 5.09, "Ti": 4.4}}, "run_times": ["r²SCAN+rVV10 relaxation, perturbation theory with a field and Allen–Feldman sums in our DFT code (102 atoms): 354 s on 16 vCPUs (AMD EPYC)."]}